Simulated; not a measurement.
{"material": "amorphous In₄₂Sn₂₇Ge₁₈Zr₁₃ oxide", "nominal_atomic_percent": {"Ge": 6.45, "In": 15.05, "O": 64.16, "Sn": 9.68, "Zr": 4.66}, "how_its_cells_were_made": "The learned potential PET-MAD-S 1.6 cooled 6 melts of about 101 atoms (starting temperature 3500 to 4000 K) at 77 to 87 K/ps, with its pressure corrected to DFT's, to 45% of their starting temperature, and then to 300 K in a few ps. VASP, in r²SCAN+rVV10 without spin, then relaxed each glass's atoms and volume at 0 K. Springs kept the hot anions from pairing. So fast a quench leaves more disorder than a real glass has, and the composition may really crystallise or unmix.", "cells": 6, "density": {"method": "The volume that VASP's r²SCAN+rVV10 gave after the learned potential's quench.", "known_error": "It was 4% from the measured density (root mean square) in 45 oxide glasses and dense films.", "g_per_cm3": 6.16}, "thermal_conductivity": {"method": "Calculated by the harmonic theory of Allen and Feldman, in r²SCAN+rVV10 without spin, by our plane-wave PAW DFT code. That relaxed each cell's atoms again at its volume, to 0.003 eV/Å, and found its force constants by perturbation theory, at 500 eV and Γ. They were interpolated to 4×4×4 wavevectors, with the long-ranged forces of the Born charges. A mode's diffusivity sums its couplings to the others by the heat flux, and we gave that sum's delta function a Gaussian's standard deviation of 1 to 1.1 meV, which is four spacings of the lower half of the modes. The modes have Bose–Einstein statistics, and the structure is frozen at every temperature. Anharmonicity, the long free paths of sound waves, any electrons' heat and a film's interfaces are left out.", "known_error": "It usually reads low, and it failed its check on films. For about 55 bulk oxide glasses at room temperature, it gave a median 0.8 of the measured value, and 0.65 to 1.1 for eight in ten. About a quarter of those were measured as diffusivities, which we multiplied by our own heat capacities. For 19 oxide and nitride films the median was 0.8 too, but that range was 0.5 to 1.6, and it predicted the changes between one laboratory's films no better than assuming none. In–Zn and In–Ga–Zn oxides read 0.45 to 0.75, and no oxide of Hf or Zr could be checked. Other temperatures are nearly unchecked, and the cold values can be much lower still, as Si₃N₄'s was at 100 K.", "numerical_tests": "In tests on three to fourteen oxide cells each, other k-points, a higher cutoff or HSE06 moved the value at 300 K by under 2%. Twice the atoms moved Al₂O₃'s by 2%, and SiO₂'s by −1 ± 8%. VASP's force constants, with our own sum, agreed within 3% in two cells.", "cautions": ["Some of these results are doubtful; see the notes after them."], "at_300_k_w_per_m_k": 0.779, "its_standard_error_over_the_cells": 0.009, "by_cell_at_300_k_w_per_m_k": {"1": 0.782, "2": 0.784, "3": 0.784, "4": 0.812, "5": 0.748, "6": 0.763}, "thermal_diffusivity_at_300_k_mm2_per_s": 0.321, "by_temperature_w_per_m_k": {"100 K": 0.431, "150 K": 0.57, "200 K": 0.666, "250 K": 0.732, "300 K": 0.779, "400 K": 0.836, "500 K": 0.868, "600 K": 0.887}, "notes_on_the_results": {"cautions": ["In cell 4, some interpolated modes away from Γ are imaginary, and are left out."]}}, "minimum_thermal_conductivity": {"method": "Cahill and Pohl's formula, for comparison, with the speeds of sound from Voigt's averages of VASP's r²SCAN+rVV10 elastic constants. For those a learned potential proposed how the ions follow a strain.", "known_error": "For about 75 oxides and nitrides, the value at 300 K was a median 1.0 times the measured one, and 0.7 to 1.6 for eight in ten. Such cells' Young's moduli average about a fifth under the measured ones, so the speeds are probably a tenth low.", "longitudinal_and_transverse_speeds_km_per_s": [5.01, 2.55], "at_300_k_w_per_m_k": 0.91, "at_high_temperature_w_per_m_k": 1.0}, "thermodynamics": {"method": "Our harmonic sums over the same r²SCAN+rVV10 modes of our DFT code, at constant volume.", "known_error": "They weren't checked against measurements. They leave out anharmonicity, expansion, the glass transition and the configurational entropy.", "heat_capacity_j_per_g_k": {"100 K": 0.17, "150 K": 0.251, "200 K": 0.313, "250 K": 0.36, "300 K": 0.394, "400 K": 0.439, "500 K": 0.464, "600 K": 0.479}, "vibrational_entropy_at_300_k_j_per_k_and_mole_of_atoms": 20.5, "zero_point_energy_mev_per_atom": 67.4}, "vibrations": {"method": "Our sums over the same harmonic r²SCAN+rVV10 modes and Allen–Feldman diffusivities of our DFT code, with the cells pooled. A participation ratio is 1 where all atoms share a mode's energy equally.", "known_error": "They weren't checked against measurements. In four cells of various glasses, VASP's wavenumbers agreed within about 5 cm⁻¹ (root mean square). So small a cell describes the lowest band poorly, and overstates a localised mode's participation ratio.", "columns": ["per cent of the modes", "their mean diffusivity in mm²/s", "per cent of the conductivity at 300 K", "their mean participation ratio at Γ", "per cent of the infrared intensity at Γ, by the Born charges of every cell"], "by_wavenumber_per_cm": {"0 to 50": [1.9, 0.845, 6.4, 0.21, 0.2], "50 to 100": [8.0, 0.502, 16.2, 0.27, 1.2], "100 to 150": [10.4, 0.434, 17.9, 0.32, 2.3], "150 to 200": [9.7, 0.376, 14.2, 0.39, 4.1], "200 to 250": [9.4, 0.307, 10.7, 0.4, 6.6], "250 to 300": [7.7, 0.25, 6.9, 0.38, 6.2], "300 to 350": [6.8, 0.217, 5.0, 0.33, 8.8], "350 to 400": [5.6, 0.212, 3.8, 0.29, 8.4], "400 to 450": [6.2, 0.222, 4.0, 0.27, 12.1], "450 to 500": [6.2, 0.251, 4.2, 0.25, 11.1], "500 to 550": [5.7, 0.25, 3.6, 0.25, 11.2], "550 to 600": [4.6, 0.226, 2.3, 0.21, 6.1], "600 to 650": [4.3, 0.203, 1.8, 0.18, 5.9], "650 to 700": [4.3, 0.18, 1.4, 0.17, 5.5], "700 to 750": [3.4, 0.142, 0.8, 0.11, 4.2], "750 to 800": [3.2, 0.11, 0.5, 0.08, 3.0], "800 to 850": [1.6, 0.054, 0.1, 0.04, 1.6], "850 to 900": [1.0, 0.034, 0.0, 0.03, 1.6]}}, "dielectric_response": {"method": "Perturbation theory in r²SCAN+rVV10 by our DFT code, on a shifted 2×2×2 mesh, with the ions' part from the harmonic modes at Γ. One soft mode can dominate that part in a cell, so these are medians over every cell.", "known_error": "These weren't themselves checked against measurements. In 356 oxide cells both constants were a median 2% above those of a method in VASP, whose static constant erred by about 25% against measured oxides. That one was 1.6 to 1.8 times too high for five of nine films with much La or Zr, and only 0.4 to 0.6 of the four highest measured constants, those of Nb₂O₅, SrTa₂O₆, LaLuO₃ and a bismuth borate.", "electronic_dielectric_constant": 4.13, "static_dielectric_constant": 16.3, "mean_born_charges_e": {"Ge": 3.53, "In": 3.38, "O": -2.12, "Sn": 4.07, "Zr": 4.91}}, "run_times": ["r²SCAN+rVV10 relaxation, perturbation theory with a field and Allen–Feldman sums in our DFT code, 6 runs (98 to 103 atoms): 568 to 730 s each on 16 vCPUs (AMD EPYC)."]}